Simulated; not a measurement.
{"material": "amorphous SiO₂/largely crystalline HfO₂ with an oxide layer of Y, at 3.6×10¹⁴ cations/cm²", "family": "thinner and thicker dipole layers between amorphous silica and largely crystalline hafnia", "design": {"dopant": "Y", "codopant": null, "share": 50, "cations": 4}, "added_cations_1e14_per_cm2": {"Y": 3.63}, "method": "Learned potentials made this structure. NEP89 quenched the two films, and PET-MAD relaxed them, and then, with every mass set to 25 u, melted the middle of the stack at 5000 K, held it at 3200 K for 4.5 ps, cooled it to 1400 K in 9 ps and then to 100 K, and relaxed it. r²SCAN at 500 eV (PAW, Γ point, dipole correction) then relaxed it for up to 12 steps, towards 0.12 eV/Å. Atoms tagged 0 stayed where the potentials put them, and those tagged 2 moved as one body. The undoped stacks' and crystalline oxides' values were calculated beforehand in the DFT code, with the same PAW files. A threshold shift is the vacuum step of a blank, which is the same stack with a layer of HfO₂, less this stack's. The blank's layer has as many cations as this one. What HSE06 adds to the blank is taken from a blank with eight. No cell was tested for whether bonds still join the silica to the hafnia.", "check_against_measurements": "At this dose the method failed its check. With La, Al and Y, mean shifts from the blank were 0.165 V off, where predicting no shift gives 0.166, though the three came out in the measured order. From the stack with no layer, which wasn't the check's zero, they were 0.05 V off. The measured values were interpolated or scaled from other doses, and the other elements and quantities are unchecked at this one. Measured with Y alone, in other stacks: −0.14 V for 0.1 nm of its oxide, and −0.22 V for 0.7 nm (Zheng et al., IEEE Transactions on Electron Devices, 2022).", "limits": "There is no silicon channel, gate metal or fixed charge, and the layer was put at the interface by hand. The potentials have no explicit long-range electrostatics. PET-MAD's energies favour large dipoles more than r²SCAN's do, so it probably exaggerates differences between layers. The slab's free faces can set its gap. The melt's height is fixed by an assumed volume for each oxide, which the added thickness mostly repeats.", "note": "This is one small glass. Its step scatters from glass to glass by 0.6 to 1.2 V, depending on the layer, so only the mean of many is a prediction. A state's shares are as the DFT code divides it among the atoms, and another division would give other shares.", "zero_of_the_shifts": "The blank only adds HfO₂ to HfO₂, which should shift nothing, yet its vacuum step lies 0.21 ± 0.05 V from that of the stack with no layer, for an unknown cause. So the zero of these shifts is unsure by about that much, and those from the blank were mostly more negative than the measured ones. This layer's mean shift is negative from the blank and positive from the stack with no layer, so the calculation doesn't show which way it moves a threshold.", "threshold_shift_of_all_cells_V": {"mean": -0.165, "standard_error": 0.071, "cells": 128, "mean_from_the_stack_with_no_layer": 0.048}, "r2SCAN": {"vacuum_step_hafnia_less_silica_eV": -1.662, "slab_gap_eV": 4.059, "highest_filled_state_shares": {"O": 0.94, "Si": 0.02, "Hf": 0.03, "Y": 0.02}, "lowest_empty_state_shares": {"O": 0.39, "Si": 0.0, "Hf": 0.6, "Y": 0.0}, "threshold_shift_V": 1.337, "largest_force_left_eV_per_angstrom": 0.238, "dopants": {"Y": {"effective_coordination_number": 5.79, "oxygen_bond_angstrom": 2.312, "share_of_its_oxygens_on_Si": 0.53, "share_of_its_oxygens_on_Hf": 0.63}}, "Si_O_Si_bridges": 43, "oxygens_on_one_Si": 10, "O_O_bonds": 0}, "structure_from_the_learned_potentials": {"cell_angstrom": [10.5, 10.5, 28.0], "elements": "O Si O O O O Si O O O Si O O O Si O O Si O Si O Si O O O Si O Si Si O Si Si O O O O Si O O O O O Si O O O O O Si Si Si Si O O O O O O O O Si O O Si Si Si O O Si O Si O Hf O O O Hf Hf Hf O O O Hf Hf O O O Hf Hf O O Hf O O O O Hf O O Hf Hf Hf O O O O O O Hf O Hf O O O O O Hf O Hf Hf O Hf O Hf O O O O O O Hf O Hf O O O O O Hf Hf O O O O Y O O O Y O Y O O Y", "tags": "1010111101100101101110101000101111011100001000010010101001000001011011002222222111221221121211111221122211222111212121212121212122112212121112111111111111", "positions_angstrom": [[7.312, 2.945, 13.382], [9.276, 6.598, 8.84], [1.624, 9.478, 10.578], [2.996, 5.014, 5.123], [8.178, 1.937, 11.117], [0.276, 10.265, 12.566], [1.449, 6.374, 14.069], [6.829, 7.409, 16.834], [1.563, 6.036, 6.854], [8.838, 6.269, 10.372], [0.33, 10.445, 10.909], [9.256, 2.443, 7.407], [2.486, 1.594, 8.847], [8.854, 8.809, 13.548], [8.118, 1.306, 7.296], [9.322, 10.26, 10.229], [2.498, 2.684, 13.246], [5.619, 5.34, 8.394], [4.02, 10.442, 11.454], [3.282, 9.358, 10.482], [7.212, 4.412, 11.199], [3.418, 9.474, 7.377], [0.091, 3.329, 12.845], [8.483, 7.932, 8.321], [7.262, 9.679, 15.506], [4.455, 5.193, 5.826], [5.246, 6.572, 5.463], [1.819, 4.564, 6.19], [5.518, 0.547, 11.688], [4.248, 5.209, 7.484], [7.79, 5.9, 11.576], [1.474, 2.591, 9.711], [1.674, 5.332, 12.861], [0.841, 7.752, 13.442], [0.328, 7.123, 8.786], [3.964, 7.892, 10.772], [4.46, 6.706, 14.236], [2.001, 3.637, 10.83], [0.644, 3.569, 8.694], [4.739, 2.2, 7.54], [10.146, 8.079, 6.412], [4.772, 8.794, 6.801], [10.405, 9.047, 13.675], [6.522, 4.073, 7.875], [7.016, 1.912, 6.262], [3.622, 9.763, 8.98], [6.17, 6.789, 7.922], [6.613, 10.324, 10.679], [5.922, 2.996, 6.784], [5.887, 7.631, 6.548], [7.903, 0.658, 10.152], [8.675, 8.676, 6.896], [6.576, 7.026, 11.48], [8.685, 10.321, 6.945], [0.648, 1.484, 10.568], [0.257, 4.085, 6.087], [2.465, 3.141, 6.711], [8.311, 5.866, 13.123], [2.119, 8.528, 7.23], [7.323, 1.287, 8.711], [10.026, 3.853, 7.541], [3.101, 0.407, 6.644], [5.366, 3.873, 5.524], [4.99, 6.676, 11.182], [0.922, 7.451, 7.293], [7.032, 2.916, 11.792], [4.488, 6.187, 12.659], [9.201, 5.213, 7.941], [1.644, 3.758, 12.432], [5.096, 5.577, 9.938], [3.167, 1.871, 7.392], [7.318, 8.254, 6.058], [9.692, 2.425, 21.348], [8.338, 9.429, 22.808], [3.087, 5.925, 22.818], [8.337, 5.925, 22.809], [9.705, 5.924, 21.341], [7.036, 4.172, 22.447], [9.705, 9.426, 21.339], [9.462, 5.999, 19.092], [5.618, 2.176, 11.406], [6.828, 4.214, 17.108], [1.79, 7.675, 22.448], [7.042, 7.676, 22.439], [1.758, 5.638, 18.349], [8.279, 0.689, 20.858], [5.888, 2.427, 22.876], [10.465, 9.458, 17.122], [5.545, 5.867, 17.25], [3.029, 4.168, 20.867], [9.25, 1.745, 14.6], [1.783, 0.677, 22.455], [0.361, 9.745, 15.113], [2.903, 6.678, 14.727], [9.446, 9.382, 19.13], [4.208, 5.894, 19.218], [7.445, 0.893, 14.477], [0.635, 2.425, 22.877], [5.558, 4.173, 21.063], [8.084, 0.6, 18.813], [0.195, 2.256, 17.514], [4.453, 5.926, 21.345], [0.309, 4.173, 21.065], [5.897, 5.93, 22.868], [6.946, 2.278, 18.742], [1.758, 2.6, 18.737], [3.042, 7.677, 20.863], [5.557, 0.679, 21.063], [4.441, 2.427, 21.354], [1.327, 0.323, 17.736], [5.516, 2.552, 17.351], [5.149, 8.178, 14.445], [5.898, 9.424, 22.869], [1.021, 2.693, 15.868], [5.568, 7.677, 21.051], [1.286, 7.998, 17.663], [7.036, 0.678, 22.446], [9.42, 2.459, 19.244], [4.452, 9.427, 21.347], [0.122, 6.084, 17.291], [3.079, 2.428, 22.836], [2.96, 7.544, 18.69], [8.28, 4.166, 20.859], [8.134, 4.207, 18.683], [0.646, 5.929, 22.872], [3.729, 9.406, 19.176], [3.086, 9.428, 22.819], [6.389, 1.723, 15.853], [0.309, 0.68, 21.064], [3.028, 0.689, 20.868], [3.026, 4.156, 18.79], [9.298, 0.716, 17.22], [1.784, 4.172, 22.454], [8.329, 2.427, 22.827], [9.337, 7.682, 17.002], [0.32, 7.676, 21.055], [9.643, 4.196, 17.227], [8.292, 7.678, 20.854], [3.019, 0.781, 18.721], [7.975, 7.69, 18.597], [6.872, 9.52, 18.5], [0.645, 9.423, 22.87], [4.267, 2.439, 19.237], [6.925, 5.956, 18.914], [5.454, 9.342, 16.626], [4.331, 0.78, 17.234], [5.448, 5.792, 15.166], [4.213, 4.136, 17.186], [0.909, 1.522, 14.104], [0.412, 5.837, 15.247], [7.329, 7.671, 14.542], [4.222, 7.53, 17.209], [6.077, 0.3, 13.163], [9.121, 3.933, 14.24]]}, "structure_after_r2SCAN": {"cell_angstrom": [10.5, 10.5, 28.0], "elements": "O Si O O O O Si O O O Si O O O Si O O Si O Si O Si O O O Si O Si Si O Si Si O O O O Si O O O O O Si O O O O O Si Si Si Si O O O O O O O O Si O O Si Si Si O O Si O Si O Hf O O O Hf Hf Hf O O O Hf Hf O O O Hf Hf O O Hf O O O O Hf O O Hf Hf Hf O O O O O O Hf O Hf O O O O O Hf O Hf Hf O Hf O Hf O O O O O O Hf O Hf O O O O O Hf Hf O O O O Y O O O Y O Y O O Y", "tags": "1010111101100101101110101000101111011100001000010010101001000001011011002222222111221221121211111221122211222111212121212121212122112212121112111111111111", "positions_angstrom": [[7.304, 2.791, 13.452], [9.276, 6.598, 8.84], [1.572, 9.48, 10.505], [2.996, 5.014, 5.123], [8.118, 1.829, 11.163], [0.095, 10.264, 12.394], [1.058, 6.366, 13.7], [6.161, 7.284, 16.364], [1.563, 6.036, 6.854], [8.706, 6.246, 10.331], [0.235, 10.42, 10.758], [9.256, 2.443, 7.407], [2.486, 1.594, 8.847], [8.471, 8.758, 12.991], [8.118, 1.306, 7.296], [9.23, 10.187, 10.099], [2.474, 2.588, 13.292], [5.619, 5.34, 8.394], [3.946, 10.404, 11.49], [3.23, 9.36, 10.458], [7.172, 4.288, 11.224], [3.418, 9.474, 7.377], [0.076, 2.987, 12.73], [8.483, 7.932, 8.321], [7.178, 9.421, 15.246], [4.455, 5.193, 5.826], [5.246, 6.572, 5.463], [1.819, 4.564, 6.19], [5.448, 0.496, 11.745], [4.248, 5.209, 7.484], [7.708, 5.793, 11.543], [1.442, 2.545, 9.667], [1.38, 5.155, 12.698], [0.392, 7.622, 12.917], [0.328, 7.123, 8.786], [3.946, 7.902, 10.675], [4.025, 6.669, 13.884], [2.048, 3.474, 10.83], [0.644, 3.569, 8.694], [4.739, 2.2, 7.54], [10.146, 8.079, 6.412], [4.772, 8.794, 6.801], [10.015, 8.946, 13.25], [6.522, 4.073, 7.875], [7.016, 1.912, 6.262], [3.622, 9.763, 8.98], [6.17, 6.789, 7.922], [6.528, 10.294, 10.705], [5.922, 2.996, 6.784], [5.887, 7.631, 6.548], [7.831, 0.6, 10.14], [8.675, 8.676, 6.896], [6.428, 6.874, 11.627], [8.685, 10.321, 6.945], [0.509, 1.445, 10.382], [0.257, 4.085, 6.087], [2.465, 3.141, 6.711], [8.274, 5.77, 13.063], [2.119, 8.528, 7.23], [7.323, 1.287, 8.711], [10.026, 3.853, 7.541], [3.101, 0.407, 6.644], [5.366, 3.873, 5.524], [4.862, 6.624, 11.095], [0.922, 7.451, 7.293], [6.992, 2.805, 11.858], [4.088, 6.036, 12.375], [9.201, 5.213, 7.941], [1.586, 3.568, 12.392], [5.093, 5.529, 9.909], [3.167, 1.871, 7.392], [7.318, 8.254, 6.058], [8.925, 2.3, 20.757], [7.57, 9.304, 22.217], [2.32, 5.8, 22.227], [7.57, 5.8, 22.219], [8.938, 5.799, 20.75], [6.269, 4.048, 21.856], [8.938, 9.302, 20.748], [8.739, 5.851, 18.559], [5.554, 2.121, 11.483], [6.078, 3.999, 16.599], [1.023, 7.55, 21.857], [6.275, 7.551, 21.848], [1.044, 5.584, 17.958], [7.512, 0.564, 20.267], [5.12, 2.302, 22.285], [9.678, 9.301, 16.638], [4.831, 5.743, 16.809], [2.262, 4.043, 20.276], [9.235, 1.698, 14.769], [1.015, 0.552, 21.864], [-0.135, 9.484, 14.748], [2.466, 6.872, 14.302], [8.672, 9.243, 18.566], [3.485, 5.75, 18.634], [7.363, 0.799, 14.599], [-0.132, 2.3, 22.286], [4.791, 4.048, 20.472], [7.193, 0.537, 18.216], [-0.559, 2.147, 16.901], [3.686, 5.801, 20.754], [-0.458, 4.048, 20.474], [5.13, 5.806, 22.277], [6.13, 2.268, 18.448], [0.968, 2.42, 18.261], [2.274, 7.553, 20.273], [4.79, 0.554, 20.472], [3.674, 2.302, 20.764], [0.592, 0.282, 16.99], [4.77, 2.406, 16.942], [4.83, 8.089, 14.021], [5.131, 9.299, 22.278], [0.682, 3.001, 15.625], [4.801, 7.552, 20.46], [0.557, 7.917, 17.225], [6.268, 0.553, 21.856], [8.68, 2.374, 18.602], [3.685, 9.302, 20.756], [-0.538, 5.993, 16.854], [2.311, 2.303, 22.245], [2.291, 7.448, 18.126], [7.512, 4.042, 20.268], [7.395, 4.076, 18.125], [-0.122, 5.804, 22.281], [2.98, 9.324, 18.613], [2.319, 9.304, 22.228], [6.071, 1.099, 16.093], [-0.458, 0.555, 20.473], [2.261, 0.564, 20.278], [2.207, 3.994, 18.178], [8.534, 0.558, 16.749], [1.017, 4.048, 21.863], [7.562, 2.302, 22.236], [8.65, 7.478, 16.442], [-0.448, 7.551, 20.464], [8.904, 4.143, 16.573], [7.525, 7.553, 20.263], [2.239, 0.648, 18.096], [7.257, 7.564, 18.071], [6.097, 9.356, 18.057], [-0.122, 9.298, 22.28], [3.499, 2.283, 18.639], [6.215, 5.803, 18.404], [4.995, 9.267, 16.041], [3.502, 0.717, 16.549], [4.828, 5.63, 14.799], [3.492, 4.002, 16.668], [0.909, 1.398, 14.133], [0.04, 5.84, 14.885], [7.048, 7.554, 14.111], [3.616, 7.499, 16.704], [5.959, 0.269, 13.256], [9.217, 3.894, 14.146]]}, "run_times": ["melt and quench of 2 cells with the learned potential PET-MAD, 64 runs (154 atoms): 2,004 to 4,438 s each on 4 vCPUs (AMD EPYC, Intel Xeon).", "r²SCAN relaxation, 128 runs (154 atoms): 98 to 738 s each on 16 vCPUs (AMD EPYC, Intel Xeon).", "HSE06 single point, 4 runs (154 atoms): 364 to 607 s each on 16 vCPUs (AMD EPYC)."]}